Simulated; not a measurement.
{"formula": "Sb2Te3", "space_group": "R-3m", "property": "sound speeds, the Debye temperature, and rough estimates of the thermal conductivity", "method": {"name": "Christoffel's equation for sound, starting from the crystal as relaxed in BEEF-vdW", "program": "VASP 6.6.1", "run_in": "BEEF-vdW", "by_quantity": ["Debye temperature, longitudinal speed of sound, transverse speed of sound: BEEF-vdW, from the elastic constants"], "in_general": "The elastic constants, from strained cells in the ground state's own method, give the speeds and the Debye temperature. Cahill's model gives the conductivity of a glass, and Slack's formula a rough one for the crystal, with no scattering calculated and the anharmonicity guessed from Poisson's ratio. In our test on 51 measured crystals, with r²SCAN's elastic constants, Slack's was typically off by a factor of 2.6, either way. The ground state's own program gives the stresses. Our own scripts fit the elastic constants to them, and apply the published formulas."}, "values": {"longitudinal_sound_speed_of_a_polycrystal_in_km/s": 2.06, "shear_sound_speed_of_a_polycrystal_in_km/s": 1.31, "Debye_mean_of_the_sound_speeds_in_km/s": 1.24, "highest_sound_speed_in_any_direction_in_km/s": 3.1, "lowest_sound_speed_in_any_direction_in_km/s": 0.81, "acoustic_impedance_of_a_polycrystal_in_MRayl": 11.9, "Debye_temperature_from_the_elastic_constants_in_K": 112, "least_lattice_thermal_conductivity_at_300_K_by_Cahill's_model_in_W/(m_K)": 0.24, "lattice_thermal_conductivity_at_300_K_by_Slack's_formula_in_W/(m_K)": 1.6}, "structure": {"cell": {"a": 4.365, "c": 32.765}, "sites": [["Sb", "6c", 0, 0, 0.3952], ["Te", "3a", 0, 0, 0], ["Te", "6c", 0, 0, 0.2193]], "relaxed_in": "BEEF-vdW", "starting_structure": "a measured one from the Crystallography Open Database"}, "notes_on_the_results": {"notes": ["Sound, from the elastic constants by VASP's BEEF-vdW: in a polycrystal 2.06 km/s lengthwise and 1.31 in shear, from a bulk modulus of 11.4 GPa, a shear modulus of 9.8 GPa and a density of 5.77 g/cm³. Its acoustic impedance is 11.9 MRayl.", "The three waves' speeds in km/s are 3.08, 1.95 and 1.01 along a; 1.08, 1.08 and 0.95 along c. Over all directions they range from 0.81 to 3.10.", "Debye temperature: 112 K, from a mean speed of 1.24 km/s, which is over the single crystal's directions and weights the slowest waves most.", "Cahill's model gives 0.24 W/(m K) at 300 K for the conductivity that its lattice would have as a glass, which is roughly the least that it could have.", "Slack's formula gives 1.6 W/(m K) at 300 K, for 5 atoms in the primitive cell and a Grüneisen parameter of 1.16, which is only guessed from Poisson's ratio, 0.16. No scattering of phonons was calculated."]}, "run_times": {"this_calculation": ["The learned potential PET-OMat, finite-difference Hessian to precondition DFT's relaxation, 5 runs (5 atoms): 7 to 8 s each on 4 vCPUs (AMD EPYC), summing to 38 s.", "VASP, BEEF-vdW relaxation in a fixed cell for the elastic constants, 5 runs (5 atoms, 16×16×16 k-mesh): from 9.8 min (3 steps) to 43 min (4 steps) on 16 vCPUs, summing to 2.5 h.", "VASP, BEEF-vdW single point for the elastic constants (5 atoms, 16×16×16 k-mesh): 3.5 min on 16 vCPUs (AMD EPYC).", "Together these used 41 vCPU-hours."]}}